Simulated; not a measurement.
{"formula": "Sc3CoSi3", "space_group": "C2/m", "property": "relaxed structure and formation energy", "method": {"name": "r²SCAN", "program": "dft", "known_error": "On magnetic metals in our tests, it missed measured formation enthalpies by 0.08 eV per atom and volumes by 2% on average. Its competing phases and elements may have used any of our builds. Put on one zero, their energies agreed within 0.13 meV per atom in nine of ten, but about one magnetic run in fifty ended in another state."}, "notes": ["A learned potential took the relaxation's first steps, and DFT finished it. No distortion of lower symmetry was looked for, except any that an order of spins or orbitals brings, so the crystal may be unstable against one.", "The hull is built from a list of measured and predicted phases of these elements, in the same method. Most of those were relaxed by a learned potential and then loosely by DFT, which in a few left the potential's cell as it was.", "In our tests the cohesive energies of 22 transition metals missed by 0.4 eV per atom on average, and a compound carries its elements' errors in proportion.", "The states at the Fermi level are averaged over about 0.1 eV.", "A label such as Sc1 counts that element's sites, in the structure's order.", "The formation energy is relative to hcp Sc (ferromagnetic in r²SCAN, unlike the real metal; the moments lower that metal by about 40 meV per Sc atom), ferromagnetic fcc Co (lower in r²SCAN than its usual form) and diamond Si.", "r²SCAN puts the magnetic metals Cr, Fe and Co too low in energy beside many of their compounds, so one that has been made can seem unstable, most of all where that element is among its competing phases. In our tests, the formation energies of CoSb, Co₂P, Zr₂Co, HfCo₂, FeGe, FeSi and Cr₃Si lay about 0.1 to 0.2 eV per atom above measured ones, but those of Pt's alloys with Cr or Fe (CrPt₃, FePt, FePt₃ and Fe₃Pt) lay about as far below.", "r²SCAN can give a metal moments that are too large, or that the real one lacks, and can choose the wrong order."], "caution": "Some of these results are doubtful; see the notes after them.", "values": {"formation_energy_eV_per_atom": -0.837, "energy_above_hull_meV_per_atom": 0, "cohesive_energy_eV_per_atom": 5.24, "band_gap_eV": 0.0, "states_at_fermi_level_per_eV_per_atom": 0.44, "unenhanced_sommerfeld_coefficient_mJ_per_K2_per_mol_of_atoms": 1.04, "density_g_per_cm3": 3.97, "volume_Å3_per_atom": 16.62, "magnetic_order": "antiferromagnetic", "kind_of_order_is_decided_in_this_method": false, "net_moment_μB_per_formula_unit": 0.0, "dimensions_of_bonding": 3, "is_polar": false, "nearest_neighbours_Å": {"Co–Si": 2.26, "Si–Si": 2.44, "Sc–Si": 2.71}, "neighbours": {"Sc1": "7 Si at 2.72 to 3.13 Å, 4 Co (1 at 2.79, 2 at 2.86 and 1 at 2.92 Å) and 5 Sc at 3.27 to 3.57 Å", "Sc2": "7 Si at 2.75 to 2.94 Å and 8 Sc at 3.23 to 3.67 Å", "Sc3": "6 Si at 2.71 to 2.92 Å, 2 Co at 3.09 Å and 7 Sc at 3.23 to 3.67 Å", "Co": "4 Si (2 at 2.26, 1 at 2.31 and 1 at 2.38 Å), 6 Sc at 2.79 to 3.09 Å and 2 Co at 2.94 Å", "Si1": "3 Co (2 at 2.26 and 1 at 2.31 Å), 1 Si at 2.51 Å and 5 Sc (1 at 2.71, 2 at 2.82 and 2 at 2.89 Å)", "Si2": "2 Si at 2.44 and 2.45 Å (101° apart) and 7 Sc at 2.74 to 2.94 Å", "Si3": "1 Co at 2.38 Å, 1 Si at 2.44 Å and 7 Sc at 2.72 to 2.92 Å"}, "lowest_mixture_of_other_formulas": [{"formula": "ScSi", "space_group": "Cmcm", "share_of_atoms": 0.571, "formation_energy_eV_per_atom": -0.87, "structure_is_from": "the Materials Project"}, {"formula": "ScCoSi", "space_group": "Pnma", "share_of_atoms": 0.429, "formation_energy_eV_per_atom": -0.785, "structure_is_from": "the Materials Project"}], "energy_above_that_mixture_meV_per_atom": -4}, "structure": {"cell": {"a": 9.833, "b": 3.969, "c": 12.745, "beta": 110.63}, "sites": [["Sc", "4i", 0.025, 0, 0.3799], ["Sc", "4i", 0.0991, 0, 0.9194], ["Sc", "4i", 0.2443, 0, 0.2271], ["Co", "4i", 0.2535, 0, 0.5862], ["Si", "4i", 0.3644, 0, 0.4541], ["Si", "4i", 0.3812, 0, 0.9241], ["Si", "4i", 0.4533, 0, 0.7592]], "relaxed_in": "r²SCAN", "before_relaxation": {"source": "a calculated one from the Open Quantum Materials Database", "space_group": "C2/m", "cell": {"a": 9.875, "b": 3.957, "c": 12.752, "beta": 110.75}, "sites": [["Sc", "4i", 0.0234, 0, 0.3788], ["Sc", "4i", 0.1002, 0, 0.9196], ["Sc", "4i", 0.2436, 0, 0.2277], ["Co", "4i", 0.2543, 0, 0.585], ["Si", "4i", 0.3657, 0, 0.4538], ["Si", "4i", 0.3814, 0, 0.9243], ["Si", "4i", 0.455, 0, 0.7594]]}}, "notes_on_the_results": {"notes": ["Learned potentials relaxed some other structures of this formula and put them higher, and DFT didn't calculate them, so one may still be lower. The nearest is in space group Pnma, and is estimated to lie about 15 meV per atom higher.", "The relaxed crystal is itself among the listed phases, one built by analogy with a form of Sc₃NiSi₃.", "The magnetic order is undecided, since the lowest states are too close to rank with confidence."]}, "run_times": {"relaxation_and_ground_state": ["The learned potential PET-OMat, first guess at the structure, which DFT may not use (14 atoms): 10 s on 4 vCPUs (AMD EPYC).", "r²SCAN single point (14 atoms, 36 k-points, spin-polarised): 25 s on 4 vCPUs (AMD EPYC).", "r²SCAN single point, 19 runs: from 8 s (14 atoms, 225 k-points, light settings) to 1.7 min (56 atoms, 72 k-points, spin-polarised, light settings) on 16 vCPUs (AMD EPYC), summing to 12 min.", "r²SCAN relaxation, 3 runs: from 18 s (14 atoms, 200 k-points, 6 steps) to 51 s (28 atoms, 80 k-points, spin-polarised, 6 steps) on 16 vCPUs (AMD EPYC), summing to 98 s.", "r²SCAN single point, 3 runs (spin-polarised, light settings): from 85 s to 2.9 min (both of those: 28 atoms, 120 k-points) on 16 vCPUs (AMD EPYC), summing to 6.6 min.", "r²SCAN relaxation (28 atoms, 80 k-points, spin-polarised, 6 steps): 8.1 min on 16 vCPUs (AMD EPYC).", "r²SCAN single point with band energies (28 atoms, 256 k-points, bands at 168 k-points, spin-polarised): 2.4 min on 16 vCPUs (AMD EPYC).", "Together these used 8.3 vCPU-hours."]}}